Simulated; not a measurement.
{"material": "amorphous SiO₂/largely crystalline HfO₂ with an oxide layer of 75% Sr and 25% Te", "family": "dipole layers between amorphous silica and largely crystalline hafnia", "design": {"dopant": "Te", "codopant": "Sr", "share": 75}, "added_cations_1e14_per_cm2": {"Sr": 5.44, "Te": 1.81}, "method": "Learned potentials made this structure. NEP89 quenched the two films, and PET-MAD relaxed them, and then, with every mass set to 25 u, melted the middle of the stack at 5000 K, held it at 3200 K for 4.5 ps, cooled it to 1400 K in 9 ps and then to 100 K, and relaxed it. r²SCAN at 500 eV (PAW, Γ point, dipole correction) then relaxed it for up to 12 steps, towards 0.12 eV/Å. Atoms tagged 0 stayed where the potentials put them, and those tagged 2 moved as one body. The undoped stacks' and crystalline oxides' values were calculated beforehand in the DFT code, with the same PAW files. A threshold shift is the vacuum step of a blank, which is the same stack with a layer of HfO₂, less this stack's.", "check_against_measurements": "This method missed its check: for six elements, differences between mean shifts were 0.32 V off, where 0.25 was allowed and predicting no change gives 0.44. That supports a large change's direction, and not its size. The other quantities are unchecked. Measured with Sr alone, in other stacks: the most negative of five caps of unknown dose (Kirsch et al., Applied Physics Letters, 2008), whose shifts were 0.25 to 0.6 V in size (Sivasubramani et al., VLSI Symposium 2007). No measured shift was compared for Te.", "limits": "There is no silicon channel, gate metal or fixed charge, and the layer was put at the interface by hand. The potentials have no explicit long-range electrostatics. PET-MAD's energies favour large dipoles more than r²SCAN's do, so it probably exaggerates differences between layers. The slab's free faces can set its gap. The melt's height is fixed by an assumed volume for each oxide, which the added thickness mostly repeats.", "note": "This is one small glass. Its step scatters from glass to glass by 0.6 to 1.2 V, depending on the layer, so only the mean of many is a prediction. A state's shares are as the DFT code divides it among the atoms, and another division would give other shares.", "zero_of_the_shifts": "The blank only adds HfO₂ to HfO₂, which should shift nothing, yet its vacuum step lies 0.26 ± 0.05 V from that of the stack with no layer, for an unknown cause. So the zero of these shifts is unsure by about that much, and those from the blank were mostly more negative than the measured ones.", "threshold_shift_of_all_cells_V": {"mean": -1.175, "standard_error": 0.09, "cells": 128, "mean_from_the_stack_with_no_layer": -0.911}, "r2SCAN": {"vacuum_step_hafnia_less_silica_eV": -0.046, "slab_gap_eV": 4.008, "highest_filled_state_shares": {"O": 0.95, "Si": 0.0, "Hf": 0.04, "Te": 0.0, "Sr": 0.0}, "lowest_empty_state_shares": {"O": 0.6, "Si": 0.09, "Hf": 0.11, "Te": 0.15, "Sr": 0.05}, "threshold_shift_V": -1.23, "largest_force_left_eV_per_angstrom": 0.084, "dopants": {"Sr": {"effective_coordination_number": 5.76, "oxygen_bond_angstrom": 2.54, "share_of_its_oxygens_on_Si": 0.41, "share_of_its_oxygens_on_Hf": 0.52}, "Te": {"effective_coordination_number": 3.2, "oxygen_bond_angstrom": 1.894, "share_of_its_oxygens_on_Si": 0.14, "share_of_its_oxygens_on_Hf": 0.43}}, "Si_O_Si_bridges": 43, "oxygens_on_one_Si": 10, "O_O_bonds": 0}, "structure_from_the_learned_potentials": {"cell_angstrom": [10.5, 10.5, 29.0], "elements": "O O O O O O Si O Si Si Si O O O O O Si Si Si O O O O O O Si Si Si O O O Si O O O O Si O O O O Si O O O O Si Si O O Si Si O O Si O O O O O Si Si Si Si O O O Si O O O Si O O Hf O O Hf Hf Hf O O O Hf O O O O Hf O O O Hf O O Hf O O O O Hf O Hf O O Hf O O O O O O Hf Hf Hf O Hf Hf O O O Hf Hf O Hf O O O Hf O Hf O O O O O O O O Hf Hf O O Hf O O Te O Sr Sr O Te O O Sr O Sr Sr O O Sr O", "tags": "010001100100101110101101100111011110100001101111011100001100000110101010222211121121122122122121222111221222211122111111122211121211212121222211111111111111111111", "positions_angstrom": [[2.609, 7.785, 8.048], [5.732, 5.894, 11.408], [5.663, 5.964, 8.265], [4.306, 8.141, 6.1], [8.296, 1.01, 5.936], [7.819, 7.27, 12.127], [8.156, 0.298, 10.938], [8.242, 5.737, 7.26], [5.286, 4.387, 8.199], [8.74, 3.335, 11.025], [10.488, 8.053, 6.214], [6.395, 3.799, 7.19], [3.341, 6.099, 16.364], [2.153, 3.563, 5.48], [5.257, 3.867, 9.709], [1.247, 9.634, 9.33], [0.948, 4.094, 12.009], [8.825, 5.439, 5.774], [1.291, 8.06, 8.899], [3.838, 4.085, 7.537], [4.883, 0.915, 10.202], [3.153, 7.683, 12.047], [0.274, 1.742, 5.77], [7.919, 1.916, 11.322], [7.659, 0.663, 16.428], [6.728, 1.001, 6.267], [0.624, 3.317, 6.014], [9.002, 1.552, 16.494], [7.66, 6.821, 9.604], [9.714, 0.159, 10.547], [6.477, 1.127, 7.895], [5.757, 0.251, 9.072], [1.798, 3.123, 12.908], [7.147, 10.206, 9.84], [7.8, 8.51, 14.497], [6.797, 8.0, 7.284], [0.465, 3.227, 9.123], [1.538, 8.068, 5.696], [9.853, 0.628, 7.964], [2.889, 5.972, 6.025], [6.051, 10.086, 5.843], [2.327, 6.482, 11.354], [1.103, 1.708, 9.394], [4.785, 4.361, 5.12], [3.592, 10.25, 12.688], [1.21, 4.001, 10.332], [3.973, 8.737, 12.987], [0.202, 0.346, 9.281], [9.567, 6.902, 5.476], [9.389, 3.162, 9.536], [7.293, 8.553, 12.988], [7.274, 6.18, 11.05], [9.976, 4.324, 5.444], [4.895, 9.647, 8.164], [7.15, 6.618, 8.077], [6.222, 2.207, 5.283], [1.261, 5.685, 12.326], [1.363, 7.126, 10.198], [7.487, 4.775, 5.011], [0.604, 3.731, 7.568], [3.409, 4.463, 6.003], [5.507, 8.925, 6.846], [6.265, 3.812, 5.569], [4.783, 4.578, 11.126], [3.762, 8.177, 14.517], [0.049, 7.833, 7.866], [9.874, 3.622, 12.143], [2.859, 7.511, 6.464], [7.861, 4.665, 11.088], [9.984, 9.557, 5.865], [7.823, 10.002, 12.324], [9.77, 0.587, 6.357], [8.881, 3.592, 21.975], [1.888, 8.843, 21.982], [7.131, 10.256, 22.46], [3.631, 1.197, 23.989], [0.053, 4.747, 20.249], [8.81, 4.83, 16.292], [1.912, 3.28, 19.801], [5.383, 2.344, 23.563], [7.268, 5.947, 16.469], [5.367, 4.708, 18.367], [3.636, 8.888, 23.94], [0.178, 0.728, 18.681], [5.406, 7.222, 18.232], [1.884, 6.121, 22.172], [7.134, 6.447, 23.985], [0.204, 7.447, 20.09], [7.133, 5.006, 22.459], [1.884, 3.593, 21.978], [8.863, 4.594, 18.236], [5.386, 3.59, 21.976], [3.632, 10.256, 22.464], [3.604, 7.406, 19.976], [8.883, 8.84, 21.979], [7.037, 6.063, 18.602], [0.134, 6.447, 23.987], [5.382, 0.869, 22.175], [7.133, 1.198, 23.985], [1.528, 2.142, 18.117], [0.196, 6.032, 18.633], [1.902, 4.74, 18.363], [8.882, 2.344, 23.56], [3.634, 3.638, 23.934], [3.792, 2.841, 16.315], [1.885, 7.592, 23.565], [1.883, 0.87, 22.174], [0.132, 1.198, 23.987], [3.635, 6.445, 23.985], [3.609, 8.904, 16.964], [7.119, 7.485, 20.07], [3.649, 4.74, 20.298], [0.133, 10.257, 22.463], [3.633, 5.006, 22.459], [8.912, 8.526, 19.932], [8.914, 9.884, 18.429], [5.343, 3.33, 19.847], [3.682, 5.971, 18.565], [7.201, 4.754, 20.268], [1.533, 9.856, 18.285], [7.137, 2.185, 20.023], [5.384, 7.593, 23.561], [1.883, 2.343, 23.563], [0.132, 8.889, 23.938], [5.33, 8.647, 19.826], [3.639, 9.899, 20.274], [0.077, 2.192, 20.177], [8.883, 0.868, 22.172], [1.93, 8.669, 19.84], [5.381, 8.841, 21.976], [7.22, 0.63, 18.649], [7.164, 9.984, 20.361], [5.384, 6.118, 22.17], [3.678, 2.26, 19.805], [7.131, 8.889, 23.935], [10.312, 0.631, 16.427], [7.133, 3.64, 23.937], [5.304, 0.905, 15.163], [0.13, 3.64, 23.934], [0.133, 5.008, 22.46], [8.884, 7.593, 23.564], [8.884, 6.12, 22.173], [0.126, 9.982, 20.383], [8.882, 3.324, 19.915], [4.738, 3.382, 12.17], [5.722, 9.883, 18.246], [2.497, 7.763, 16.061], [3.371, 5.364, 10.832], [9.427, 8.773, 16.261], [1.755, 3.8, 15.948], [1.811, 7.26, 18.122], [5.587, 2.532, 16.035], [10.495, 5.768, 16.382], [9.058, 2.936, 15.64], [5.651, 1.174, 12.66], [5.803, 2.066, 17.903], [5.797, 8.861, 15.972], [2.861, 1.626, 11.276], [8.936, 7.178, 18.276], [5.652, 8.683, 12.902], [3.531, 0.688, 17.908], [8.944, 1.989, 18.136]]}, "structure_after_r2SCAN": {"cell_angstrom": [10.5, 10.5, 29.0], "elements": "O O O O O O Si O Si Si Si O O O O O Si Si Si O O O O O O Si Si Si O O O Si O O O O Si O O O O Si O O O O Si Si O O Si Si O O Si O O O O O Si Si Si Si O O O Si O O O Si O O Hf O O Hf Hf Hf O O O Hf O O O O Hf O O O Hf O O Hf O O O O Hf O Hf O O Hf O O O O O O Hf Hf Hf O Hf Hf O O O Hf Hf O Hf O O O Hf O Hf O O O O O O O O Hf Hf O O Hf O O Te O Sr Sr O Te O O Sr O Sr Sr O O Sr O", "tags": "010001100100101110101101100111011110100001101111011100001100000110101010222211121121122122122121222111221222211122111111122211121211212121222211111111111111111111", "positions_angstrom": [[2.609, 7.785, 8.048], [5.705, 5.917, 11.383], [5.663, 5.964, 8.265], [4.306, 8.141, 6.1], [8.296, 1.01, 5.936], [7.794, 7.284, 12.12], [8.151, 0.337, 10.9], [8.242, 5.737, 7.26], [5.286, 4.387, 8.199], [8.715, 3.371, 10.99], [10.488, 8.053, 6.214], [6.395, 3.799, 7.19], [3.074, 6.358, 16.086], [2.153, 3.563, 5.48], [5.263, 3.868, 9.705], [1.244, 9.635, 9.324], [0.92, 4.15, 11.977], [8.825, 5.439, 5.774], [1.285, 8.064, 8.89], [3.838, 4.085, 7.537], [4.868, 0.963, 10.164], [3.165, 7.746, 11.803], [0.274, 1.742, 5.77], [7.908, 1.95, 11.274], [7.344, 1.223, 15.982], [6.728, 1.001, 6.267], [0.624, 3.317, 6.014], [8.724, 2.04, 16.103], [7.656, 6.848, 9.595], [9.713, 0.19, 10.529], [6.477, 1.127, 7.895], [5.742, 0.262, 9.067], [1.751, 3.194, 12.901], [7.134, 10.218, 9.824], [7.712, 8.616, 14.425], [6.797, 8.0, 7.284], [0.449, 3.239, 9.117], [1.538, 8.068, 5.696], [9.853, 0.628, 7.964], [2.889, 5.972, 6.025], [6.051, 10.086, 5.843], [2.317, 6.49, 11.275], [1.1, 1.726, 9.382], [4.785, 4.361, 5.12], [3.547, 10.3, 12.518], [1.19, 4.028, 10.311], [3.94, 8.791, 12.793], [0.213, 0.358, 9.277], [9.567, 6.902, 5.476], [9.372, 3.188, 9.504], [7.252, 8.61, 12.912], [7.246, 6.208, 11.035], [9.976, 4.324, 5.444], [4.895, 9.647, 8.164], [7.15, 6.618, 8.077], [6.222, 2.207, 5.283], [1.259, 5.736, 12.292], [1.295, 7.076, 10.14], [7.487, 4.775, 5.011], [0.604, 3.731, 7.568], [3.409, 4.463, 6.003], [5.507, 8.925, 6.846], [6.265, 3.812, 5.569], [4.769, 4.592, 11.11], [3.673, 8.196, 14.274], [0.049, 7.833, 7.866], [9.849, 3.683, 12.095], [2.859, 7.511, 6.464], [7.826, 4.693, 11.053], [9.984, 9.557, 5.865], [7.838, 10.041, 12.277], [9.77, 0.587, 6.357], [8.613, 3.936, 21.594], [1.62, 9.187, 21.601], [6.863, 10.6, 22.08], [3.363, 1.541, 23.608], [-0.247, 5.113, 19.884], [8.527, 5.354, 15.897], [1.655, 3.618, 19.439], [5.115, 2.688, 23.182], [6.901, 6.336, 16.163], [5.112, 5.058, 18.051], [3.368, 9.232, 23.56], [-0.096, 1.128, 18.284], [5.126, 7.553, 17.926], [1.616, 6.465, 21.792], [6.866, 6.791, 23.604], [-0.066, 7.822, 19.708], [6.865, 5.35, 22.078], [1.616, 3.937, 21.597], [8.606, 4.999, 17.832], [5.118, 3.934, 21.596], [3.364, 10.6, 22.083], [3.293, 7.759, 19.601], [8.615, 9.185, 21.598], [6.777, 6.402, 18.291], [-0.134, 6.791, 23.606], [5.113, 1.213, 21.794], [6.865, 1.542, 23.604], [1.285, 2.501, 17.731], [-0.084, 6.398, 18.276], [1.606, 5.103, 18.034], [8.614, 2.688, 23.179], [3.366, 3.983, 23.554], [3.555, 3.273, 15.994], [1.617, 7.936, 23.184], [1.615, 1.215, 21.793], [-0.136, 1.543, 23.606], [3.367, 6.789, 23.604], [3.364, 9.202, 16.6], [6.855, 7.85, 19.716], [3.368, 5.061, 19.937], [-0.135, 10.602, 22.082], [3.365, 5.35, 22.078], [8.631, 8.92, 19.542], [8.637, 10.287, 18.012], [5.079, 3.638, 19.482], [3.416, 6.28, 18.24], [6.962, 5.096, 19.907], [1.198, 10.198, 17.83], [6.886, 2.533, 19.656], [5.116, 7.937, 23.18], [1.615, 2.688, 23.182], [-0.136, 9.233, 23.557], [5.044, 9.005, 19.46], [3.356, 10.257, 19.865], [-0.186, 2.556, 19.797], [8.615, 1.212, 21.792], [1.643, 9.05, 19.441], [5.113, 9.185, 21.595], [6.939, 1.007, 18.253], [6.905, 10.353, 19.968], [5.116, 6.462, 21.789], [3.409, 2.592, 19.412], [6.862, 9.234, 23.554], [10.029, 1.114, 16.015], [6.865, 3.984, 23.556], [4.882, 1.193, 14.964], [-0.138, 3.984, 23.553], [-0.135, 5.352, 22.079], [8.616, 7.937, 23.183], [8.616, 6.464, 21.792], [-0.14, 10.358, 19.98], [8.622, 3.701, 19.531], [4.719, 3.407, 12.163], [5.482, 10.207, 17.861], [2.265, 8.019, 15.75], [3.348, 5.346, 10.784], [9.458, 9.17, 15.986], [1.468, 4.067, 15.639], [1.52, 7.635, 17.719], [5.312, 2.852, 15.686], [10.24, 6.241, 16.023], [8.804, 3.456, 15.299], [5.656, 1.162, 12.645], [5.508, 2.425, 17.562], [5.622, 8.758, 15.829], [2.868, 1.732, 11.276], [8.656, 7.574, 17.908], [5.627, 8.763, 12.723], [3.274, 1.008, 17.444], [8.676, 2.402, 17.759]]}, "run_times": ["melt and quench of 2 cells with the learned potential PET-MAD, 64 runs (162 atoms): 2,706 to 5,179 s each on 4 vCPUs (AMD EPYC, Intel Xeon).", "r²SCAN relaxation, 128 runs (162 atoms): 121 to 1,333 s each on 16 vCPUs (AMD EPYC, Intel Xeon).", "HSE06 single point, 4 runs (162 atoms): 609 to 1,243 s each on 16 vCPUs (AMD EPYC, Intel Xeon)."]}